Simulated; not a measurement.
{"formula": "Ba3LaS4", "space_group": "P2/c", "property": "band gap", "method": {"name": "HSE06, without phonons or spin–orbit coupling", "program": "dft", "known_error": "In our tests HSE06 closed several narrow gaps, of up to 0.3 eV, and an optical one of 0.75 eV. A zero can also be false where the real crystal has a lower symmetry."}, "notes": ["The calculation keeps the crystal's symmetry, so it could miss a gap that needs orbitals or charges to order, or atoms to pair."], "values": {"band_gap_eV": 0.0}, "structure": {"cell": {"a": 7.665, "b": 8.827, "c": 7.601, "beta": 109.54}, "sites": [["Ba", "2e", 0, 0.1236, 0.25], ["Ba", "2e", 0, 0.6241, 0.25], ["Ba", "2f", 0.5, 0.376, 0.25], ["La", "2f", 0.5, 0.8767, 0.25], ["S", "4g", 0.2599, 0.361, 0.5128], ["S", "4g", 0.271, 0.1153, 0.9983]], "relaxed_in": "r²SCAN+rVV10", "starting_structure": "a calculated one from the Alexandria database"}, "ground_state": {"method": "r²SCAN+rVV10", "program": "dft", "energy_above_hull_meV_per_atom": 30, "band_gap_eV": 0.0, "magnetic_order": "none"}, "run_times": {"this_property": ["HSE06 single point with band energies (16 atoms, 36 k-points, bands at 10 k-points): 3.9 min on 32 vCPUs (AMD EPYC)."]}}